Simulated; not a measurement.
{"property": "how strain changes a point defect's energies", "host": "B2 NiAl", "formula": "NiAl", "defect": "Mg on a site of Al", "symbol": "Mg_Al", "method": "Plane-wave PAW DFT, in a supercell of 128 sites with 6×6×6 k-points, Methfessel–Paxton smearing of 0.2 eV and the defect's own symmetry, at 0 K and without vibrations, dispersion or spin–orbit coupling. It started on that site and was rattled and relaxed, and no other site was searched. PBEsol relaxed the atoms to 0.005 eV/Å without strain, and to 0.01 at each strain of the series. r²SCAN and RPBE each moved the atoms again, without strain. Each method has its own lattice and elastic constants, and its cutoff's middle is 390 eV in PBEsol, 570 eV in r²SCAN and 390 eV in RPBE. Each relaxed cell was searched for lower electronic states of that symmetry. A strained one starts from the unstrained structure and magnetic order, so another form may come lower under strain. Dipoles come from the stress less the perfect supercell's, averaged over the defect's own symmetry.", "known_error": "On about 4×4×4 k-points the main method (PBEsol, or RPBE in Fe, Co and Ni) missed 63 measured volumes of solutes and vacancies in elemental metals by just over 25% of their mean size on average, with every clear sign right, which narrowly fails a mark that was set beforehand. It was worst in iron and for both vacancies that were checked, whose contractions came out about twice the measured ones. No compound was checked. The series' departures from straight lines depend on the k-mesh, and are unsure.", "definitions": "Strain and stress are positive in tension. The conventional cell's a lies along x and its b in the plane of x and y, and tensors are listed as xx, yy, zz, yz, xz and xy. The elastic dipole is minus the formation energy's slope in the strain, with the atoms' chemical potentials fixed. The relaxation volume is that energy's slope in the pressure, where 1 Å³ is 6.24 meV/GPa. It's the crystal's change of volume at a fixed number of sites. An atom's listed neighbours are only its nearest, and may leave out bonds that are over about a tenth longer. Under biaxial strain the crystal is a film on the named plane with a free face, and under uniaxial stress a bar along the named direction with free sides, both by linear elasticity.", "notes": [], "host_crystal": {"space_group": "Pm-3m", "a_b_c_Å": {"PBEsol": [2.862, 2.862, 2.862], "r²SCAN": [2.864, 2.864, 2.864], "RPBE": [2.916, 2.916, 2.916]}, "volume_per_atom_Å3": {"PBEsol": 11.72, "r²SCAN": 11.74, "RPBE": 12.4}, "bulk_modulus_GPa": {"PBEsol": 173, "r²SCAN": 176, "RPBE": 149}, "elastic_constants_in_PBEsol_GPa": {"C11": 225, "C12": 147, "C44": 128}}, "structure_in_PBEsol": {"point_group_within_0.04_Å": "m-3m", "in_words": "One Mg has 8 Ni at 2.55 Å and 6 Al at 2.85 Å, and lies on a site of Al, which in the perfect crystal has 8 neighbours at a mean 2.48 Å.", "nearest_atoms_Å": ["Mg 0.00 0.00 0.00", "Ni -1.47 -1.47 -1.47", "Ni -1.47 -1.47 1.47", "Ni 1.47 -1.47 -1.47", "Ni 1.47 -1.47 1.47", "Ni -1.47 1.47 -1.47", "Ni -1.47 1.47 1.47", "Ni 1.47 1.47 -1.47", "Ni 1.47 1.47 1.47", "Al 0.00 0.00 2.85", "Al 2.85 0.00 0.00", "Al 0.00 0.00 -2.85", "Al 0.00 2.85 0.00", "Al -2.85 0.00 0.00", "Al 0.00 -2.85 0.00"]}, "Bader_charges_and_volumes_in_PBEsol": "Mg +1.54 e and 5.0 Å³; the perfect host's Al +1.74 e and 6.2 Å³; the perfect host's Ni -1.74 e and 17.2 Å³", "elastic_dipole_eV": {"PBEsol": [3.4, 3.4, 3.4, 0.0, 0.0, 0.0], "r²SCAN": [3.5, 3.5, 3.5, 0.0, 0.0, 0.0], "RPBE": [3.5, 3.5, 3.5, 0.0, 0.0, 0.0]}, "relaxation_volume_Å3": {"PBEsol": 3.2, "r²SCAN": 3.2, "RPBE": 3.8}, "slopes_of_the_formation_energy": {"meV_per_%_of_biaxial_strain": {"(0 0 1)": {"PBEsol": -24, "r²SCAN": -25, "RPBE": -24}}, "meV_per_%_of_strain_under_uniaxial_stress": {"[1 0 0]": {"PBEsol": -7, "r²SCAN": -8, "RPBE": -7}}}, "agreement_of_the_methods": "Each of the defect's volumes and slopes has 3 methods. Of the 2 that aren't close to zero, they agree on every sign, and their range is a median 11% of the largest size.", "series_in_PBEsol": {"hydrostatic_pressure": {"volume_change_%": [-1.5, 0.0, 1.5], "pressure_GPa": [2.68, 0.0, -2.5], "defect": {"change_in_formation_energy_meV": [51, 0, -51], "mean_distance_from_Mg_to_its_8_nearest_Ni_Å": [2.534, 2.551, 2.565]}}, "biaxial_strain_on_(0 0 1)": {"strain_%": [-2.0, -1.0, 0.0, 1.0, 2.0], "stress_GPa": [-3.42, -1.75, 0.0, 1.86, 3.87], "volume_change_per_unit_strain": 0.69, "defect": {"change_in_formation_energy_meV": [46, 24, 0, -23, -46], "mean_distance_from_Mg_to_its_8_nearest_Ni_Å": [2.537, 2.544, 2.551, 2.557, 2.565]}}, "uniaxial_stress_along_[1 0 0]": {"strain_%": [-1.0, 0.0, 1.0], "stress_GPa": [-1.16, 0.0, 1.02], "volume_change_per_unit_strain": 0.21, "defect": {"change_in_formation_energy_meV": [7, 0, -7], "mean_distance_from_Mg_to_its_8_nearest_Ni_Å": [2.548, 2.551, 2.552]}}}, "run_times": ["PBEsol relaxation, in the DFT code (128 atoms): 35 s on 32 vCPUs (Intel Xeon).", "PBEsol relaxation and search for lower states of the perfect supercell, in the DFT code (128 atoms): 56 s on 32 vCPUs (AMD EPYC).", "PBEsol relaxation and search for lower states, in the DFT code (128 atoms): 78 s on 32 vCPUs (AMD EPYC).", "PBEsol relaxations and searches for lower states under strain of the perfect supercell, in the DFT code, 3 runs (128 atoms): 116 to 393 s each on 32 vCPUs (AMD EPYC).", "PBEsol relaxations and searches for lower states under strain, in the DFT code, 3 runs (128 atoms): 261 to 466 s each on 32 vCPUs (AMD EPYC, Intel Xeon).", "r²SCAN relaxation and search for lower states of the perfect supercell, in the DFT code (128 atoms): 123 s on 32 vCPUs (AMD EPYC).", "r²SCAN relaxation and search for lower states, in the DFT code (128 atoms): 456 s on 32 vCPUs (AMD EPYC).", "RPBE relaxation and search for lower states of the perfect supercell, in the DFT code (128 atoms): 76 s on 32 vCPUs (AMD EPYC).", "RPBE relaxation and search for lower states, in the DFT code (128 atoms): 236 s on 32 vCPUs (Intel Xeon)."]}